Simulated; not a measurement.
{"formula": "RuSbO4", "space_group": "I4_1md", "property": "band gap and magnetic moments under pressure", "method": {"name": "r²SCAN, from cells of slightly less and more volume with the shape and atoms relaxed, at 0 K", "program": "dft", "known_error": "In our tests of r²SCAN on nine mostly stiff crystals without moments, the gap's dE/d ln V was on average 1.0 eV from the measured one and its dE/dP 7 meV per GPa, though a soft crystal's error per GPa can be many times that, and those tests say nothing of a magnet's slopes."}, "notes": ["The slopes leave out spin–orbit coupling, which can change them.", "The remaining notes are on the crystal's structure and ground state.", "The magnetic orders were compared without spin–orbit coupling, which is strong on Ru, and can change which is lowest.", "r²SCAN can choose the wrong magnetic order, or give one to a crystal that really has none."], "caution": "Some of these results are doubtful; see the notes after them.", "values": {"gap_slope_with_pressure_meV_per_GPa": 18.4, "gap_slope_with_log_volume_eV": -4.16, "least_direct_gap_slope_with_log_volume_eV": 0.28, "log_moment_slope_with_log_volume": 0.56, "hydrostatic_bulk_modulus_GPa": 226}, "structure": {"cell": {"a": 6.551, "c": 6.303}, "sites": [["Ru", "4a", 0, 0, 0], ["Sb", "4a", 0, 0, 0.4913], ["O", "8b", 0, 0.1923, 0.7377], ["O", "8b", 0, 0.1953, 0.248]], "relaxed_in": "r²SCAN", "starting_structure": "a calculated one from the Alexandria database"}, "ground_state": {"method": "r²SCAN", "program": "dft", "energy_above_hull_meV_per_atom": 0, "band_gap_eV": 0.39, "band_gap_with_spin_orbit_eV": 0.35, "magnetic_order": "antiferromagnetic"}, "notes_on_the_results": {"notes": ["With 1% less and more volume (steps of 0.01 in ln V), and the shape and atoms relaxed, in the same magnetic order, the pressure changes by +2.32 and −2.20 GPa, which is a bulk modulus of 226 GPa. Each 1% of volume changes a by 0.39% and c by 0.22%.", "The r²SCAN gap changes by +43 meV when squeezed and by −40 meV when stretched, so dE/d ln V is −4.16 eV and dE/dP is 18.4 meV per GPa.", "The least direct gap changes by −3 meV when squeezed and by +3 meV when stretched, so its dE/d ln V is 0.28 eV and its dE/dP is −1.2 meV per GPa.", "The integral of the spin density's size, which is 0.16 μB per atom, changes by −0.57% when squeezed and by +0.56% when stretched, so d ln m/d ln V is 0.56.", "A slope of under 1 eV in the volume is within the method's error, so even its sign is unsure.", "The remaining notes are on the crystal's structure and ground state.", "Without a U, the gap in r²SCAN of a compound with moments on an open d shell can be several times too narrow."]}, "run_times": {"this_property": ["r²SCAN relaxation in a fixed cell, 5 runs (12 atoms, 256 k-points, spin-polarised): from 13 s (1 step) to 27 s (4 steps) on 16 vCPUs (AMD EPYC), summing to 1.7 min.", "r²SCAN single point with band energies, 3 runs (12 atoms, 256 k-points, spin-polarised): from 13 s to 17 s (both of those: bands at 60 k-points) on 16 vCPUs (AMD EPYC), summing to 44 s.", "Together these used 38 vCPU-minutes."]}}